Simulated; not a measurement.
{"material": "Ni₃Sb on β-Ga₂O₃(001)", "family": "contacts to zinc oxide and gallium oxide", "design": {"semiconductor": "beta-Ga2O3", "face": "(001)", "contact": "Ni3Sb"}, "name": "Ni₃Sb on β-Ga₂O₃(001)", "semiconductor": "beta-Ga2O3", "semiconductor_face": "(001)", "contact": "Ni3Sb", "contact_structure": "relaxed from COD 1537947", "contact_space_group": "Pmmn", "spin": "none, so any magnetic order is left out", "terminating_element": null, "segregated_element": null, "method": "Periodic cells of alternating semiconductor and contact, each with two interfaces and its own orientation of the contact, which takes the strain. The learned potential PET-MAD chose each cell's endings and arrangement. The DFT code then relaxed all but the semiconductor's middle in r²SCAN (PAW, 480 eV). A barrier joins r²SCAN's Fermi level to the bulk's HSE06 band edges through the electrostatic potential in that middle. It and the interface energy are means of the cell's two interfaces. The interface energy is against the bulk semiconductor and the strained contact, whose strain energy is the learned potential's, at the chemical potentials given, which are in the middle of any range that is left free, and against the pure element for any added atoms. That with no reservoir has each cell at the potentials that favour it least, of those that the two crystals allow. A relaxation has settled once its forces are under 0.12 eV/Å and the next step promises under 0.03 eV, or once they are under 0.35 eV/Å and two steps have gained under 0.03 eV.", "check_against_measurements": {"summary": "This method failed its comparison with measurements on such contacts. Against published electron barriers of 28 contacts on ZnO and β-Ga₂O₃, it was 0.57 eV off (root mean square), and 0.28 eV too low on average. The difference between two contacts was 0.75 eV off, which is worse than the 0.25 eV of predicting none, as it makes barriers vary with the metal far more than measured ones do. Compounds and interface energies are unchecked. That comparison came before the search was made to favour stoichiometric faces, and a rerun of most of its cases was still worse than predicting none. The calculated gaps of ZnO and β-Ga₂O₃ are only 2.50 and 4.19 eV, against a measured 3.35 (as quoted in Allen's thesis, University of Canterbury, 2008) and 4.88 (as quoted by Mock et al., Physical Review B 96, 245205, 2017), so hole barriers are probably too low. So these values are this method's, and aren't known to be a real contact's.", "properties": {}}, "notes": ["every interface is clean and at 0 K; the search lets the outer 3 to 4 Å of each crystal mix, which for a reactive metal can take up most or all of the contact, as that may be only 11 Å thick", "the search is short and can miss the lowest arrangement, and the barriers have no image lowering or band bending", "the k-mesh is shifted to leave out the zone's centre, so states at a band's very edge aren't sampled; a negative barrier means that the Fermi level lies in the band, and its size is rough", "in choosing the cells, any more or less O than a stoichiometric face has was priced at whichever end of the semiconductor's range of chemical potentials favours it least"], "caution": "Some of these results are doubtful; see the notes after them.", "electron_barrier_eV": 1.21, "hole_barrier_eV": 2.98, "hse06_band_gap_eV": 4.19, "interface_energy_J_per_m2": 1.64, "interface_energy_with_no_reservoir_J_per_m2": 1.7, "values_are": "means over the cells", "cells_without_a_result": 0, "barrier_standard_error_eV": 0.16, "barrier_standard_error_is": "from these cells' scatter", "chemical_potentials_against_the_elements_eV": {"Ga": -2.61, "O": -1.74, "Ni": -0.07, "Sb": -0.2}, "cells": [{"contact_face": "(010)", "contact_strains_percent": [1.7, -3.7], "area_angstrom2": 74.5, "formula": "Ga64Ni63O96Sb24", "electron_barrier_eV": 0.82, "hole_barrier_eV": 3.37, "interface_energy_J_per_m2": 1.57, "rough_electron_barriers_at_the_semiconductors_upper_and_lower_faces_from_the_field_in_its_middle_eV": [1.31, 0.33], "k_mesh": [4, 2, 1], "largest_force_eV_per_angstrom": 0.08, "relaxation_settled": true, "thickest_mixed_layer_angstrom": 0.0, "contact_atoms": 87, "contact_atoms_over_3.6_angstrom_from_the_semiconductors": 70, "structure_from_the_learned_potential": {"lattice_angstrom": [[-6.077, 0.0, 0.0], [0.0, -12.256, 0.0], [-1.419, 2.179, 38.711]], "species": ["Ni", "Ni", "Sb", "Ni", "Ni", "Sb", "Sb", "Sb", "Ni", "Ni", "Ni", "Ni", "Ni", "Ni", "Ni", "Ni", "Sb", "Ni", "Sb", "Ni", "Sb", "Sb", "Ni", "O", "O", "O", "O", "Ga", "Ga", "Ga", "O", "O", "O", "O", "Ga", "Ga", "Ga", "Ga", "Ga", "O", "O", "O", "O", "O", "O", "O", "O", "Ga", "Ga", "Ga", "Ga", "O", "O", "O", "O", "Ga", "Ga", "Ga", "Ga", "O", "O", "O", "O", "O", "O", "O", "O", "Ga", "Ga", "Ga", "Ga", "O", "O", "O", "O", "Ga", "Ga", "Ga", "Ga", "O", "O", "O", "O", "O", "O", "O", "O", "Ga", "Ga", "Ga", "Ga", "O", "O", "O", "O", "Ga", "Ga", "Ga", "Ga", "O", "O", "O", "O", "O", "O", "O", "O", "Ga", "Ga", "Ga", "Ga", "O", "O", "O", "O", "Ga", "Ga", "Ga", "Ga", "O", "O", "O", "O", "O", "O", "O", "O", "Ga", "Ga", "Ga", "Ga", "O", "O", "O", "O", "Ga", "Ga", "Ga", "Ga", "O", "O", "O", "O", "O", "O", "O", "O", "Ga", "Ga", "Ga", "Ga", "O", "O", "O", "O", "Ga", "Ga", "Ga", "Ga", "O", "O", "O", "O", "O", "O", "O", "O", "Ga", "Ga", "Ga", "Ga", "O", "O", "O", "O", "Ga", "Ga", "Ga", "Ga", "O", "O", "O", "O", "Ni", "Sb", "Sb", "Ni", "Sb", "Sb", "Ni", "Ni", "Ni", "Ni", "Ni", "Ni", "Ni", "Ni", "Ni", "Ni", "Ni", "Sb", "Sb", "Ni", "Sb", "Sb", "Ni", "Ni", "Ni", "Ni", "Ni", "Ni", "Ni", "Ni", "Ni", "Ni", "Sb", "Sb", "Sb", "Sb", "Ni", "Ni", "Ni", "Ni", "Ni", "Ni", "Ni", "Ni", "Ni", "Ni", "Ni", "Ni", "Sb", "Sb", "Sb", "Sb", "Ni", "Ni", "Ni", "Ni", "Ni", "Ni", "Ni", "Ni", "Ni", "Ni", "Ni", "Ni"], "cartesian_positions_angstrom": [[-0.713, -5.412, -15.418], [-0.788, -11.519, -15.403], [-1.153, -8.869, -15.391], [-3.775, -2.343, -15.365], [-3.776, -8.463, -15.349], [-4.228, -11.911, -15.36], [-1.112, -2.708, -15.327], [-4.122, -5.774, -15.319], [-2.284, -0.731, -14.093], [-5.681, -7.39, -14.062], [-5.25, -3.833, -14.024], [-5.77, -1.162, -14.022], [-5.328, -9.958, -14.033], [-2.779, -10.419, -14.024], [-2.154, -6.91, -14.009], [-2.532, -4.264, -13.965], [-3.783, -2.248, -12.743], [-4.025, -5.826, -12.727], [-0.548, -5.493, -12.723], [-1.251, -8.907, -12.71], [-0.935, -11.494, -12.632], [-3.823, -8.461, -12.611], [-4.465, -11.892, -12.604], [-3.493, -5.943, -10.847], [-0.397, -5.997, -10.735], [-1.404, -12.134, -10.718], [-4.49, -12.126, -10.71], [-1.49, -8.92, -10.34], [-3.445, -2.739, -10.194], [-4.502, -8.953, -10.084], [-1.912, -3.813, -10.08], [-4.956, -3.775, -9.856], [-6.044, -9.898, -9.831], [-2.974, -9.93, -9.782], [-1.981, -5.799, -9.727], [-4.885, -5.718, -9.618], [-2.984, -11.826, -9.582], [-5.987, -11.807, -9.543], [-0.473, -3.102, -9.278], [-1.663, -7.585, -8.944], [-3.083, -1.46, -8.869], [-4.678, -7.558, -8.861], [-0.044, -1.41, -8.774], [-3.116, -5.521, -8.156], [-1.55, -11.626, -8.111], [-0.06, -5.504, -8.123], [-4.58, -11.652, -8.09], [-0.08, -7.398, -7.452], [-3.111, -7.388, -7.43], [-4.535, -1.257, -7.415], [-1.487, -1.15, -7.365], [-1.363, -3.223, -7.36], [-4.51, -3.199, -7.145], [-0.057, -9.294, -7.118], [-3.116, -9.284, -7.098], [-2.955, -4.179, -6.88], [-1.587, -10.262, -6.817], [-4.622, -10.297, -6.796], [-5.957, -4.282, -6.749], [-4.619, -7.012, -6.271], [-3.012, -0.978, -6.273], [-1.571, -7.037, -6.285], [0.031, -0.92, -6.246], [-4.567, -10.785, -5.037], [-3.004, -4.582, -5.092], [-1.532, -10.775, -5.054], [0.004, -4.656, -5.009], [-4.557, -7.505, -4.484], [-3.038, -1.377, -4.484], [-1.519, -7.505, -4.484], [0.0, -1.377, -4.484], [-4.557, -2.371, -4.196], [-3.038, -8.498, -4.196], [-1.519, -2.371, -4.196], [0.0, -8.498, -4.196], [-4.557, -4.28, -3.866], [-3.038, -10.408, -3.866], [-1.519, -4.28, -3.866], [0.0, -10.408, -3.866], [-4.557, -6.171, -3.178], [-3.038, -0.043, -3.178], [-1.519, -6.171, -3.178], [0.0, -0.043, -3.178], [-4.557, -10.242, -2.462], [-3.038, -4.115, -2.462], [-1.519, -10.242, -2.462], [0.0, -4.115, -2.462], [-4.557, -12.133, -1.775], [-3.038, -6.005, -1.775], [-1.519, -12.133, -1.775], [0.0, -6.005, -1.775], [-4.557, -1.787, -1.445], [-3.038, -7.915, -1.445], [-1.519, -1.787, -1.445], [0.0, -7.915, -1.445], [-4.557, -8.908, -1.156], [-3.038, -2.78, -1.156], [-1.519, -8.908, -1.156], [0.0, -2.78, -1.156], [-4.557, -5.652, -0.616], [-3.038, -11.78, -0.616], [-1.519, -5.652, -0.616], [0.0, -11.78, -0.616], [-4.557, -9.376, 0.616], [-3.038, -3.248, 0.616], [-1.519, -9.376, 0.616], [0.0, -3.248, 0.616], [-4.557, -6.119, 1.156], [-3.038, -12.247, 1.156], [-1.519, -6.119, 1.156], [0.0, -12.247, 1.156], [-4.557, -0.985, 1.445], [-3.038, -7.113, 1.445], [-1.519, -0.985, 1.445], [0.0, -7.113, 1.445], [-4.557, -2.894, 1.775], [-3.038, -9.022, 1.775], [-1.519, -2.894, 1.775], [0.0, -9.022, 1.775], [-4.557, -4.785, 2.462], [-3.038, -10.913, 2.462], [-1.519, -4.785, 2.462], [0.0, -10.913, 2.462], [-4.557, -8.857, 3.178], [-3.038, -2.729, 3.178], [-1.519, -8.857, 3.178], [0.0, -2.729, 3.178], [-4.557, -10.747, 3.866], [-3.038, -4.619, 3.866], [-1.519, -10.747, 3.866], [0.0, -4.619, 3.866], [-4.557, -0.401, 4.196], [-3.038, -6.529, 4.196], [-1.519, -0.401, 4.196], [0.0, -6.529, 4.196], [-4.557, -7.522, 4.484], [-3.038, -1.394, 4.484], [-1.519, -7.522, 4.484], [0.0, -1.394, 4.484], [-4.554, -4.257, 5.037], [-3.041, -10.372, 5.023], [-1.514, -4.247, 5.022], [-0.004, -10.387, 5.037], [-4.533, -7.984, 6.272], [-3.065, -1.858, 6.262], [-1.494, -7.984, 6.262], [-0.022, -1.854, 6.267], [-1.493, -4.733, 6.778], [-3.059, -10.852, 6.78], [-4.533, -4.728, 6.808], [-0.02, -10.854, 6.809], [-4.573, -11.848, 7.092], [-3.011, -5.723, 7.095], [-6.053, -5.723, 7.113], [-1.546, -11.848, 7.115], [-1.546, -1.505, 7.397], [-3.01, -7.63, 7.405], [-4.591, -1.496, 7.414], [-6.044, -7.635, 7.417], [-1.553, -3.389, 8.077], [-2.993, -9.521, 8.096], [-6.042, -9.508, 8.104], [-4.6, -3.381, 8.11], [-1.498, -7.485, 8.828], [-3.066, -1.362, 8.828], [-0.011, -1.331, 8.877], [-4.521, -7.467, 8.893], [-0.155, -3.221, 9.468], [-1.387, -9.382, 9.506], [-4.368, -9.344, 9.53], [-3.174, -3.234, 9.536], [-3.205, -5.13, 9.782], [-4.428, -11.265, 9.794], [-0.134, -5.153, 9.836], [-1.325, -11.291, 9.846], [-2.888, -12.215, 10.014], [-1.673, -6.106, 10.041], [-4.693, -6.16, 10.262], [-5.904, -0.065, 10.288], [-5.885, -9.053, 10.681], [-1.678, -2.947, 10.681], [-4.77, -2.969, 10.716], [-2.829, -9.149, 10.735], [-1.802, -3.274, 12.521], [-2.488, -6.696, 12.525], [-5.351, -3.648, 12.553], [-2.321, -9.314, 12.572], [-5.752, -9.73, 12.578], [-2.647, -0.583, 12.585], [-5.346, -0.045, 12.611], [-5.037, -6.236, 12.627], [-0.594, -1.66, 13.898], [-4.188, -8.264, 13.909], [-3.764, -10.864, 13.939], [-1.171, -11.288, 13.943], [-0.986, -5.2, 13.945], [-3.537, -4.71, 13.952], [-0.632, -7.805, 13.957], [-4.094, -2.093, 14.004], [-2.557, -6.691, 15.242], [-2.216, -9.346, 15.248], [-2.109, -3.208, 15.254], [-2.569, -0.545, 15.285], [-5.18, -6.286, 15.295], [-5.248, -0.151, 15.309], [-5.554, -3.608, 15.305], [-5.628, -9.741, 15.321], [-4.099, -8.232, 16.627], [-1.042, -5.16, 16.621], [-4.072, -2.098, 16.638], [-1.086, -11.271, 16.635], [-0.646, -7.806, 16.637], [-3.639, -4.72, 16.631], [-0.634, -1.676, 16.659], [-3.687, -10.853, 16.648], [-5.603, -9.732, 17.986], [-2.55, -6.666, 17.959], [-5.575, -3.609, 17.98], [-2.553, -0.539, 17.979], [-5.206, -6.288, 17.954], [-2.16, -3.231, 17.969], [-5.219, -0.159, 17.972], [-2.187, -9.353, 17.971], [-0.642, -7.789, 19.298], [-3.666, -4.74, 19.3], [-0.634, -1.674, 19.308], [-3.686, -10.87, 19.307], [-4.097, -8.213, 19.319], [-1.044, -5.16, 19.323], [-4.08, -2.091, 19.329], [-1.06, -11.291, 19.334], [-5.208, -6.285, 20.654], [-2.162, -3.229, 20.644], [-5.212, -0.172, 20.662], [-2.184, -9.349, 20.64], [-5.604, -9.727, 20.653], [-2.552, -6.661, 20.66], [-5.572, -3.598, 20.663], [-2.548, -0.545, 20.689], [-4.117, -8.235, 21.977], [-1.033, -5.154, 21.988], [-4.071, -2.101, 22.002], [-1.06, -11.287, 21.975], [-0.64, -7.792, 21.987], [-3.666, -4.729, 22.002], [-0.618, -1.682, 22.008], [-3.691, -10.861, 21.985]]}, "structure_relaxed_in_r2scan": {"lattice_angstrom": [[-6.077, 0.0, 0.0], [0.0, -12.256, 0.0], [-1.42, 2.197, 38.666]], "species": ["Ni", "Ni", "Sb", "Ni", "Ni", "Sb", "Sb", "Sb", "Ni", "Ni", "Ni", "Ni", "Ni", "Ni", "Ni", "Ni", "Sb", "Ni", "Sb", "Ni", "Sb", "Sb", "Ni", "O", "O", "O", "O", "Ga", "Ga", "Ga", "O", "O", "O", "O", "Ga", "Ga", "Ga", "Ga", "Ga", "O", "O", "O", "O", "O", "O", "O", "O", "Ga", "Ga", "Ga", "Ga", "O", "O", "O", "O", "Ga", "Ga", "Ga", "Ga", "O", "O", "O", "O", "O", "O", "O", "O", "Ga", "Ga", "Ga", "Ga", "O", "O", "O", "O", "Ga", "Ga", "Ga", "Ga", "O", "O", "O", "O", "O", "O", "O", "O", "Ga", "Ga", "Ga", "Ga", "O", "O", "O", "O", "Ga", "Ga", "Ga", "Ga", "O", "O", "O", "O", "O", "O", "O", "O", "Ga", "Ga", "Ga", "Ga", "O", "O", "O", "O", "Ga", "Ga", "Ga", "Ga", "O", "O", "O", "O", "O", "O", "O", "O", "Ga", "Ga", "Ga", "Ga", "O", "O", "O", "O", "Ga", "Ga", "Ga", "Ga", "O", "O", "O", "O", "O", "O", "O", "O", "Ga", "Ga", "Ga", "Ga", "O", "O", "O", "O", "Ga", "Ga", "Ga", "Ga", "O", "O", "O", "O", "O", "O", "O", "O", "Ga", "Ga", "Ga", "Ga", "O", "O", "O", "O", "Ga", "Ga", "Ga", "Ga", "O", "O", "O", "O", "Ni", "Sb", "Sb", "Ni", "Sb", "Sb", "Ni", "Ni", "Ni", "Ni", "Ni", "Ni", "Ni", "Ni", "Ni", "Ni", "Ni", "Sb", "Sb", "Ni", "Sb", "Sb", "Ni", "Ni", "Ni", "Ni", "Ni", "Ni", "Ni", "Ni", "Ni", "Ni", "Sb", "Sb", "Sb", "Sb", "Ni", "Ni", "Ni", "Ni", "Ni", "Ni", "Ni", "Ni", "Ni", "Ni", "Ni", "Ni", "Sb", "Sb", "Sb", "Sb", "Ni", "Ni", "Ni", "Ni", "Ni", "Ni", "Ni", "Ni", "Ni", "Ni", "Ni", "Ni"], "cartesian_positions_angstrom": [[-0.723, -5.418, -15.408], [-0.802, -11.521, -15.374], [-1.152, -8.89, -15.364], [-3.781, -2.358, -15.354], [-3.777, -8.489, -15.335], [-4.243, -11.93, -15.324], [-1.124, -2.709, -15.33], [-4.126, -5.794, -15.289], [-2.288, -0.737, -14.069], [-5.665, -7.417, -14.052], [-5.257, -3.83, -14.035], [-5.798, -1.189, -14.005], [-5.315, -9.964, -14.014], [-2.78, -10.432, -14.02], [-2.129, -6.922, -14.016], [-2.508, -4.265, -13.972], [-3.805, -2.252, -12.743], [-3.994, -5.842, -12.719], [-0.523, -5.503, -12.73], [-1.251, -8.913, -12.696], [-0.921, -11.48, -12.633], [-3.805, -8.449, -12.601], [-4.445, -11.91, -12.594], [-3.484, -5.951, -10.813], [-0.39, -5.994, -10.722], [-1.382, -12.125, -10.707], [-4.468, -12.118, -10.687], [-1.489, -8.923, -10.32], [-3.43, -2.715, -10.204], [-4.493, -8.941, -10.106], [-1.906, -3.798, -10.057], [-4.933, -3.768, -9.837], [-6.033, -9.888, -9.802], [-2.971, -9.922, -9.736], [-1.971, -5.784, -9.716], [-4.882, -5.714, -9.61], [-2.96, -11.812, -9.582], [-5.966, -11.792, -9.541], [-0.451, -3.083, -9.31], [-1.653, -7.575, -8.908], [-3.066, -1.451, -8.847], [-4.676, -7.56, -8.838], [-0.032, -1.404, -8.766], [-3.106, -5.51, -8.139], [-1.544, -11.621, -8.093], [-0.052, -5.497, -8.108], [-4.58, -11.644, -8.071], [-0.086, -7.391, -7.46], [-3.114, -7.378, -7.436], [-4.532, -1.243, -7.415], [-1.491, -1.151, -7.375], [-1.362, -3.213, -7.339], [-4.503, -3.183, -7.118], [-0.06, -9.282, -7.081], [-3.116, -9.271, -7.059], [-2.948, -4.166, -6.878], [-1.588, -10.255, -6.817], [-4.623, -10.284, -6.797], [-5.954, -4.265, -6.75], [-4.62, -7.009, -6.259], [-3.01, -0.966, -6.261], [-1.572, -7.03, -6.27], [0.026, -0.923, -6.239], [-4.567, -10.772, -5.027], [-3.006, -4.572, -5.08], [-1.532, -10.762, -5.042], [0.005, -4.64, -5.003], [-4.557, -7.505, -4.484], [-3.038, -1.377, -4.484], [-1.519, -7.505, -4.484], [0.0, -1.377, -4.484], [-4.557, -2.371, -4.196], [-3.038, -8.498, -4.196], [-1.519, -2.371, -4.196], [0.0, -8.498, -4.196], [-4.557, -4.28, -3.866], [-3.038, -10.408, -3.866], [-1.519, -4.28, -3.866], [0.0, -10.408, -3.866], [-4.557, -6.171, -3.178], [-3.038, -0.043, -3.178], [-1.519, -6.171, -3.178], [0.0, -0.043, -3.178], [-4.557, -10.242, -2.462], [-3.038, -4.115, -2.462], [-1.519, -10.242, -2.462], [0.0, -4.115, -2.462], [-4.557, -12.133, -1.775], [-3.038, -6.005, -1.775], [-1.519, -12.133, -1.775], [0.0, -6.005, -1.775], [-4.557, -1.787, -1.445], [-3.038, -7.915, -1.445], [-1.519, -1.787, -1.445], [0.0, -7.915, -1.445], [-4.557, -8.908, -1.156], [-3.038, -2.78, -1.156], [-1.519, -8.908, -1.156], [0.0, -2.78, -1.156], [-4.557, -5.652, -0.616], [-3.038, -11.78, -0.616], [-1.519, -5.652, -0.616], [0.0, -11.78, -0.616], [-4.557, -9.376, 0.616], [-3.038, -3.248, 0.616], [-1.519, -9.376, 0.616], [0.0, -3.248, 0.616], [-4.557, -6.119, 1.156], [-3.038, -12.247, 1.156], [-1.519, -6.119, 1.156], [0.0, -12.247, 1.156], [-4.557, -0.985, 1.445], [-3.038, -7.113, 1.445], [-1.519, -0.985, 1.445], [0.0, -7.113, 1.445], [-4.557, -2.894, 1.775], [-3.038, -9.022, 1.775], [-1.519, -2.894, 1.775], [0.0, -9.022, 1.775], [-4.557, -4.785, 2.462], [-3.038, -10.913, 2.462], [-1.519, -4.785, 2.462], [0.0, -10.913, 2.462], [-4.557, -8.857, 3.178], [-3.038, -2.729, 3.178], [-1.519, -8.857, 3.178], [0.0, -2.729, 3.178], [-4.557, -10.747, 3.866], [-3.038, -4.619, 3.866], [-1.519, -10.747, 3.866], [0.0, -4.619, 3.866], [-4.557, -0.401, 4.196], [-3.038, -6.529, 4.196], [-1.519, -0.401, 4.196], [0.0, -6.529, 4.196], [-4.557, -7.522, 4.484], [-3.038, -1.394, 4.484], [-1.519, -7.522, 4.484], [0.0, -1.394, 4.484], [-4.555, -4.271, 5.028], [-3.042, -10.39, 5.016], [-1.514, -4.264, 5.015], [-0.005, -10.402, 5.028], [-4.533, -7.99, 6.26], [-3.068, -1.862, 6.253], [-1.492, -7.991, 6.252], [-0.026, -1.857, 6.256], [-1.494, -4.749, 6.781], [-3.065, -10.868, 6.784], [-4.533, -4.741, 6.809], [-0.026, -10.868, 6.811], [-4.58, -11.863, 7.072], [-3.012, -5.74, 7.064], [-6.052, -5.738, 7.088], [-1.55, -11.864, 7.088], [-1.55, -1.517, 7.407], [-3.008, -7.645, 7.411], [-4.595, -1.509, 7.421], [-6.042, -7.649, 7.426], [-1.555, -3.401, 8.065], [-2.994, -9.533, 8.084], [-6.044, -9.523, 8.096], [-4.608, -3.392, 8.1], [-1.491, -7.491, 8.81], [-3.078, -1.368, 8.818], [-0.021, -1.344, 8.855], [-4.516, -7.48, 8.869], [-0.167, -3.238, 9.468], [-1.383, -9.392, 9.503], [-4.359, -9.359, 9.536], [-3.186, -3.244, 9.532], [-3.201, -5.134, 9.74], [-4.425, -11.278, 9.785], [-0.138, -5.169, 9.826], [-1.337, -11.301, 9.814], [-2.889, -12.239, 10.048], [-1.68, -6.125, 10.061], [-4.682, -6.16, 10.244], [-5.914, -0.063, 10.269], [-5.882, -9.06, 10.676], [-1.688, -2.961, 10.662], [-4.788, -2.984, 10.713], [-2.823, -9.156, 10.712], [-1.823, -3.25, 12.518], [-2.507, -6.716, 12.506], [-5.368, -3.667, 12.556], [-2.347, -9.301, 12.583], [-5.768, -9.717, 12.587], [-2.644, -0.618, 12.594], [-5.339, -0.005, 12.613], [-5.034, -6.232, 12.632], [-0.565, -1.628, 13.881], [-4.211, -8.25, 13.924], [-3.76, -10.872, 13.942], [-1.174, -11.298, 13.93], [-0.993, -5.208, 13.925], [-3.524, -4.704, 13.944], [-0.633, -7.774, 13.947], [-4.093, -2.109, 13.993], [-2.544, -6.671, 15.229], [-2.2, -9.331, 15.222], [-2.088, -3.195, 15.23], [-2.551, -0.545, 15.269], [-5.174, -6.263, 15.286], [-5.229, -0.152, 15.312], [-5.543, -3.616, 15.292], [-5.608, -9.752, 15.306], [-4.088, -8.23, 16.609], [-1.037, -5.158, 16.616], [-4.06, -2.106, 16.626], [-1.076, -11.274, 16.61], [-0.641, -7.8, 16.631], [-3.634, -4.711, 16.631], [-0.64, -1.672, 16.664], [-3.673, -10.843, 16.647], [-5.611, -9.732, 17.959], [-2.556, -6.669, 17.937], [-5.583, -3.605, 17.959], [-2.561, -0.537, 17.955], [-5.219, -6.292, 17.945], [-2.172, -3.232, 17.966], [-5.23, -0.162, 17.96], [-2.194, -9.357, 17.956], [-0.642, -7.779, 19.278], [-3.668, -4.732, 19.274], [-0.634, -1.656, 19.296], [-3.684, -10.858, 19.279], [-4.09, -8.213, 19.306], [-1.035, -5.159, 19.313], [-4.072, -2.091, 19.325], [-1.049, -11.293, 19.322], [-5.195, -6.273, 20.64], [-2.146, -3.221, 20.63], [-5.193, -0.159, 20.652], [-2.17, -9.338, 20.624], [-5.58, -9.713, 20.624], [-2.533, -6.645, 20.634], [-5.558, -3.585, 20.64], [-2.534, -0.529, 20.664], [-4.112, -8.229, 21.94], [-1.025, -5.155, 21.957], [-4.07, -2.107, 21.968], [-1.042, -11.276, 21.939], [-0.643, -7.784, 21.967], [-3.664, -4.722, 21.98], [-0.617, -1.672, 21.996], [-3.694, -10.83, 21.971]]}}, {"contact_face": "(111)", "contact_strains_percent": [1.1, -2.2], "area_angstrom2": 74.5, "formula": "Ga64Ni53O96Sb20", "electron_barrier_eV": 1.19, "hole_barrier_eV": 2.99, "interface_energy_J_per_m2": 1.7, "k_mesh": [4, 2, 1], "largest_force_eV_per_angstrom": 0.111, "relaxation_settled": true, "thickest_mixed_layer_angstrom": 0.0, "contact_atoms": 73, "contact_atoms_over_3.6_angstrom_from_the_semiconductors": 56, "structure_from_the_learned_potential": {"lattice_angstrom": [[-6.077, 0.0, 0.0], [0.0, -12.256, 0.0], [0.887, -3.933, 36.036]], "species": ["Sb", "Sb", "Ni", "Ni", "Ni", "Ni", "Ni", "Ni", "Ni", "Ni", "Sb", "Sb", "Ni", "Ni", "Sb", "Sb", "Ni", "Ni", "O", "O", "O", "O", "Ga", "Ga", "Ga", "Ga", "O", "O", "O", "O", "Ga", "Ga", "Ga", "Ga", "O", "O", "O", "O", "O", "O", "O", "O", "Ga", "Ga", "Ga", "Ga", "O", "O", "O", "O", "Ga", "Ga", "Ga", "Ga", "O", "O", "O", "O", "O", "O", "O", "O", "Ga", "Ga", "Ga", "Ga", "O", "O", "O", "O", "Ga", "Ga", "Ga", "Ga", "O", "O", "O", "O", "O", "O", "O", "O", "Ga", "Ga", "Ga", "Ga", "O", "O", "O", "O", "Ga", "Ga", "Ga", "Ga", "O", "O", "O", "O", "O", "O", "O", "O", "Ga", "Ga", "Ga", "Ga", "O", "O", "O", "O", "Ga", "Ga", "Ga", "Ga", "O", "O", "O", "O", "O", "O", "O", "O", "Ga", "Ga", "Ga", "Ga", "O", "O", "O", "O", "Ga", "Ga", "Ga", "Ga", "O", "O", "O", "O", "O", "O", "O", "O", "Ga", "Ga", "Ga", "Ga", "O", "O", "O", "O", "Ga", "Ga", "Ga", "Ga", "O", "O", "O", "O", "O", "O", "O", "O", "Ga", "Ga", "Ga", "Ga", "O", "O", "O", "O", "Ga", "Ga", "Ga", "Ga", "O", "O", "O", "O", "Ni", "Ni", "Sb", "Sb", "Ni", "Ni", "Ni", "Sb", "Sb", "Ni", "Ni", "Ni", "Ni", "Ni", "Ni", "Ni", "Ni", "Sb", "Sb", "Ni", "Ni", "Ni", "Ni", "Sb", "Sb", "Ni", "Ni", "Ni", "Ni", "Ni", "Ni", "Ni", "Ni", "Sb", "Sb", "Ni", "Ni", "Ni", "Ni", "Sb", "Sb", "Ni", "Ni", "Ni", "Ni", "Ni", "Ni", "Ni", "Ni", "Sb", "Sb", "Ni", "Ni", "Ni", "Ni"], "cartesian_positions_angstrom": [[-3.612, -5.72, -14.711], [-0.5, -11.876, -14.717], [-3.952, -12.068, -14.447], [-0.888, -5.935, -14.391], [-2.041, -1.547, -14.257], [-5.042, -7.712, -14.17], [-2.427, -7.896, -13.876], [-5.585, -1.792, -13.849], [-0.536, -9.611, -13.556], [-3.584, -3.424, -13.585], [-0.999, -3.656, -13.11], [-3.969, -9.781, -13.064], [-2.087, -11.549, -12.706], [-2.434, -5.644, -12.486], [-3.86, -1.121, -12.269], [-0.469, -7.334, -12.176], [-3.894, -7.463, -11.931], [-1.288, -1.497, -11.832], [-1.447, -12.108, -10.827], [-3.174, -6.076, -10.755], [-4.444, -12.174, -10.693], [-0.112, -5.935, -10.661], [-0.14, -2.756, -10.188], [-1.391, -8.908, -10.147], [-3.064, -2.752, -10.154], [-4.435, -8.867, -10.145], [-4.639, -3.73, -10.006], [-5.948, -9.932, -9.933], [-2.91, -9.912, -9.905], [-1.626, -3.836, -9.788], [-6.009, -11.834, -9.571], [-4.637, -5.64, -9.516], [-2.964, -11.805, -9.487], [-1.594, -5.705, -9.446], [-6.066, -1.439, -8.832], [-1.537, -7.584, -8.819], [-3.01, -1.441, -8.813], [-4.58, -7.565, -8.797], [-1.482, -11.633, -8.153], [-4.53, -11.635, -8.139], [-3.086, -5.513, -8.129], [-0.012, -5.504, -8.101], [-4.542, -1.274, -7.42], [-1.5, -1.281, -7.408], [-3.067, -7.421, -7.4], [-6.084, -7.41, -7.397], [-4.547, -3.194, -7.152], [-0.011, -9.328, -7.134], [-3.052, -9.334, -7.131], [-1.509, -3.188, -7.096], [-1.528, -10.316, -6.804], [-4.572, -10.321, -6.802], [-3.031, -4.176, -6.799], [-6.065, -4.171, -6.788], [-4.569, -7.037, -6.256], [-3.026, -0.904, -6.267], [-1.537, -7.044, -6.27], [0.016, -0.907, -6.268], [-4.56, -10.776, -5.035], [-3.039, -4.65, -5.036], [-1.521, -10.778, -5.038], [0.004, -4.65, -5.03], [-4.557, -7.505, -4.484], [-3.038, -1.377, -4.484], [-1.519, -7.505, -4.484], [0.0, -1.377, -4.484], [-4.557, -2.371, -4.196], [-3.038, -8.498, -4.196], [-1.519, -2.371, -4.196], [0.0, -8.498, -4.196], [-4.557, -4.28, -3.866], [-3.038, -10.408, -3.866], [-1.519, -4.28, -3.866], [0.0, -10.408, -3.866], [-4.557, -6.171, -3.178], [-3.038, -0.043, -3.178], [-1.519, -6.171, -3.178], [0.0, -0.043, -3.178], [-4.557, -10.242, -2.462], [-3.038, -4.115, -2.462], [-1.519, -10.242, -2.462], [0.0, -4.115, -2.462], [-4.557, -12.133, -1.775], [-3.038, -6.005, -1.775], [-1.519, -12.133, -1.775], [0.0, -6.005, -1.775], [-4.557, -1.787, -1.445], [-3.038, -7.915, -1.445], [-1.519, -1.787, -1.445], [0.0, -7.915, -1.445], [-4.557, -8.908, -1.156], [-3.038, -2.78, -1.156], [-1.519, -8.908, -1.156], [0.0, -2.78, -1.156], [-4.557, -5.652, -0.616], [-3.038, -11.78, -0.616], [-1.519, -5.652, -0.616], [0.0, -11.78, -0.616], [-4.557, -9.376, 0.616], [-3.038, -3.248, 0.616], [-1.519, -9.376, 0.616], [0.0, -3.248, 0.616], [-4.557, -6.119, 1.156], [-3.038, -12.247, 1.156], [-1.519, -6.119, 1.156], [0.0, -12.247, 1.156], [-4.557, -0.985, 1.445], [-3.038, -7.113, 1.445], [-1.519, -0.985, 1.445], [0.0, -7.113, 1.445], [-4.557, -2.894, 1.775], [-3.038, -9.022, 1.775], [-1.519, -2.894, 1.775], [0.0, -9.022, 1.775], [-4.557, -4.785, 2.462], [-3.038, -10.913, 2.462], [-1.519, -4.785, 2.462], [0.0, -10.913, 2.462], [-4.557, -8.857, 3.178], [-3.038, -2.729, 3.178], [-1.519, -8.857, 3.178], [0.0, -2.729, 3.178], [-4.557, -10.747, 3.866], [-3.038, -4.619, 3.866], [-1.519, -10.747, 3.866], [0.0, -4.619, 3.866], [-4.557, -0.401, 4.196], [-3.038, -6.529, 4.196], [-1.519, -0.401, 4.196], [0.0, -6.529, 4.196], [-4.557, -7.522, 4.484], [-3.038, -1.394, 4.484], [-1.519, -7.522, 4.484], [0.0, -1.394, 4.484], [-4.556, -4.252, 5.029], [-3.04, -10.383, 5.036], [-1.517, -4.252, 5.043], [0.0, -10.374, 5.036], [-4.553, -7.994, 6.261], [-3.042, -1.864, 6.26], [-1.506, -7.991, 6.27], [-0.016, -1.857, 6.265], [-4.546, -4.716, 6.792], [-0.002, -10.839, 6.799], [-3.047, -10.849, 6.802], [-1.509, -4.712, 6.813], [-1.521, -11.827, 7.122], [-3.028, -5.709, 7.122], [-6.066, -5.702, 7.13], [-4.568, -11.836, 7.14], [-3.034, -7.625, 7.401], [-4.562, -1.508, 7.399], [-6.061, -7.614, 7.407], [-1.537, -1.487, 7.408], [-4.578, -3.386, 8.097], [-3.028, -9.516, 8.118], [-1.541, -3.39, 8.163], [-6.05, -9.524, 8.158], [-3.037, -1.315, 8.808], [-4.558, -7.46, 8.804], [-0.018, -1.339, 8.812], [-1.508, -7.455, 8.828], [-1.478, -9.327, 9.488], [-3.08, -3.222, 9.511], [-0.043, -3.202, 9.54], [-4.516, -9.34, 9.543], [-1.436, -11.212, 9.879], [-3.14, -5.133, 9.9], [-0.135, -5.098, 9.902], [-4.468, -11.244, 9.95], [-6.005, 0.026, 10.048], [-4.68, -6.136, 10.134], [-1.628, -6.143, 10.161], [-2.943, -0.03, 10.196], [-4.572, -2.94, 10.64], [-2.977, -9.058, 10.684], [-6.016, -8.94, 10.808], [-1.618, -2.853, 10.832], [-5.442, -7.441, 11.933], [-2.345, -1.379, 11.998], [-2.803, -7.591, 12.194], [-5.798, -1.143, 12.399], [-4.194, -3.038, 12.506], [-0.806, -9.285, 12.539], [-1.18, -3.366, 12.731], [-2.352, -11.245, 13.14], [-5.44, -5.147, 13.096], [-2.802, -5.206, 13.547], [-5.861, -11.356, 13.801], [-0.924, -6.974, 13.882], [-3.886, -0.779, 13.955], [-4.324, -7.14, 14.216], [-1.336, -1.003, 14.366], [-2.426, -8.928, 14.422], [-5.509, -2.729, 14.598], [-2.828, -2.962, 14.753], [-5.802, -9.074, 14.815], [-0.893, -4.642, 15.075], [-3.887, -10.782, 15.189], [-4.415, -4.855, 15.529], [-1.4, -10.968, 15.651], [-2.473, -6.577, 15.856], [-5.504, -0.465, 15.972], [-5.905, -6.776, 16.184], [-2.874, -0.654, 16.278], [-3.96, -8.504, 16.47], [-0.991, -2.388, 16.53], [-1.386, -8.714, 16.849], [-4.409, -2.608, 16.897], [-5.55, -10.418, 17.238], [-2.519, -4.31, 17.174], [-2.94, -10.608, 17.614], [-5.969, -4.5, 17.518], [-4.051, -6.205, 17.83], [-1.017, -0.062, 17.901], [-1.449, -6.441, 18.214], [-4.471, -0.317, 18.283], [-5.602, -8.149, 18.515], [-2.551, -2.029, 18.574], [-2.983, -8.33, 18.876], [-6.002, -2.226, 18.906], [-1.08, -10.035, 19.273], [-4.103, -3.925, 19.205], [-4.555, -10.246, 19.641], [-1.468, -4.137, 19.576], [-2.622, -11.986, 19.902], [-5.663, -5.859, 19.84], [0.038, -12.186, 20.222], [-3.035, -6.043, 20.186], [-1.092, -7.774, 20.496], [-4.112, -1.657, 20.541], [-4.623, -7.97, 20.927], [-1.55, -1.877, 20.978]]}, "structure_relaxed_in_r2scan": {"lattice_angstrom": [[-6.077, 0.0, 0.0], [0.0, -12.256, 0.0], [0.874, -3.969, 36.048]], "species": ["Sb", "Sb", "Ni", "Ni", "Ni", "Ni", "Ni", "Ni", "Ni", "Ni", "Sb", "Sb", "Ni", "Ni", "Sb", "Sb", "Ni", "Ni", "O", "O", "O", "O", "Ga", "Ga", "Ga", "Ga", "O", "O", "O", "O", "Ga", "Ga", "Ga", "Ga", "O", "O", "O", "O", "O", "O", "O", "O", "Ga", "Ga", "Ga", "Ga", "O", "O", "O", "O", "Ga", "Ga", "Ga", "Ga", "O", "O", "O", "O", "O", "O", "O", "O", "Ga", "Ga", "Ga", "Ga", "O", "O", "O", "O", "Ga", "Ga", "Ga", "Ga", "O", "O", "O", "O", "O", "O", "O", "O", "Ga", "Ga", "Ga", "Ga", "O", "O", "O", "O", "Ga", "Ga", "Ga", "Ga", "O", "O", "O", "O", "O", "O", "O", "O", "Ga", "Ga", "Ga", "Ga", "O", "O", "O", "O", "Ga", "Ga", "Ga", "Ga", "O", "O", "O", "O", "O", "O", "O", "O", "Ga", "Ga", "Ga", "Ga", "O", "O", "O", "O", "Ga", "Ga", "Ga", "Ga", "O", "O", "O", "O", "O", "O", "O", "O", "Ga", "Ga", "Ga", "Ga", "O", "O", "O", "O", "Ga", "Ga", "Ga", "Ga", "O", "O", "O", "O", "O", "O", "O", "O", "Ga", "Ga", "Ga", "Ga", "O", "O", "O", "O", "Ga", "Ga", "Ga", "Ga", "O", "O", "O", "O", "Ni", "Ni", "Sb", "Sb", "Ni", "Ni", "Ni", "Sb", "Sb", "Ni", "Ni", "Ni", "Ni", "Ni", "Ni", "Ni", "Ni", "Sb", "Sb", "Ni", "Ni", "Ni", "Ni", "Sb", "Sb", "Ni", "Ni", "Ni", "Ni", "Ni", "Ni", "Ni", "Ni", "Sb", "Sb", "Ni", "Ni", "Ni", "Ni", "Sb", "Sb", "Ni", "Ni", "Ni", "Ni", "Ni", "Ni", "Ni", "Ni", "Sb", "Sb", "Ni", "Ni", "Ni", "Ni"], "cartesian_positions_angstrom": [[-3.6, -5.735, -14.747], [-0.49, -11.889, -14.722], [-3.947, -12.093, -14.467], [-0.861, -5.982, -14.4], [-2.05, -1.56, -14.277], [-5.019, -7.744, -14.209], [-2.399, -7.928, -13.863], [-5.597, -1.81, -13.848], [-0.544, -9.616, -13.612], [-3.613, -3.441, -13.649], [-1.036, -3.661, -13.095], [-3.962, -9.791, -13.064], [-2.106, -11.569, -12.731], [-2.424, -5.676, -12.539], [-3.871, -1.15, -12.272], [-0.43, -7.356, -12.168], [-3.886, -7.469, -11.934], [-1.3, -1.507, -11.82], [-1.453, -12.11, -10.809], [-3.157, -6.069, -10.756], [-4.441, -12.167, -10.683], [-0.112, -5.936, -10.65], [-0.136, -2.758, -10.187], [-1.395, -8.894, -10.152], [-3.057, -2.736, -10.161], [-4.455, -8.864, -10.15], [-4.628, -3.728, -9.974], [-5.961, -9.932, -9.887], [-2.917, -9.893, -9.874], [-1.627, -3.824, -9.745], [-6.009, -11.831, -9.583], [-4.633, -5.636, -9.529], [-2.958, -11.791, -9.495], [-1.606, -5.698, -9.462], [-6.062, -1.434, -8.809], [-1.538, -7.575, -8.794], [-3.01, -1.433, -8.79], [-4.58, -7.562, -8.776], [-1.488, -11.626, -8.136], [-4.527, -11.627, -8.124], [-3.086, -5.506, -8.115], [-0.012, -5.496, -8.091], [-4.54, -1.258, -7.427], [-1.499, -1.264, -7.416], [-3.067, -7.407, -7.408], [-6.085, -7.391, -7.406], [-4.545, -3.176, -7.113], [-0.012, -9.308, -7.093], [-3.052, -9.316, -7.09], [-1.508, -3.169, -7.054], [-1.528, -10.304, -6.808], [-4.573, -10.309, -6.806], [-3.028, -4.165, -6.804], [-6.064, -4.161, -6.793], [-4.569, -7.031, -6.242], [-3.025, -0.897, -6.252], [-1.537, -7.034, -6.255], [0.016, -0.9, -6.254], [-4.561, -10.759, -5.024], [-3.039, -4.632, -5.027], [-1.52, -10.76, -5.027], [0.004, -4.633, -5.02], [-4.557, -7.505, -4.484], [-3.038, -1.377, -4.484], [-1.519, -7.505, -4.484], [0.0, -1.377, -4.484], [-4.557, -2.371, -4.196], [-3.038, -8.498, -4.196], [-1.519, -2.371, -4.196], [0.0, -8.498, -4.196], [-4.557, -4.28, -3.866], [-3.038, -10.408, -3.866], [-1.519, -4.28, -3.866], [0.0, -10.408, -3.866], [-4.557, -6.171, -3.178], [-3.038, -0.043, -3.178], [-1.519, -6.171, -3.178], [0.0, -0.043, -3.178], [-4.557, -10.242, -2.462], [-3.038, -4.115, -2.462], [-1.519, -10.242, -2.462], [0.0, -4.115, -2.462], [-4.557, -12.133, -1.775], [-3.038, -6.005, -1.775], [-1.519, -12.133, -1.775], [0.0, -6.005, -1.775], [-4.557, -1.787, -1.445], [-3.038, -7.915, -1.445], [-1.519, -1.787, -1.445], [0.0, -7.915, -1.445], [-4.557, -8.908, -1.156], [-3.038, -2.78, -1.156], [-1.519, -8.908, -1.156], [0.0, -2.78, -1.156], [-4.557, -5.652, -0.616], [-3.038, -11.78, -0.616], [-1.519, -5.652, -0.616], [0.0, -11.78, -0.616], [-4.557, -9.376, 0.616], [-3.038, -3.248, 0.616], [-1.519, -9.376, 0.616], [0.0, -3.248, 0.616], [-4.557, -6.119, 1.156], [-3.038, -12.247, 1.156], [-1.519, -6.119, 1.156], [0.0, -12.247, 1.156], [-4.557, -0.985, 1.445], [-3.038, -7.113, 1.445], [-1.519, -0.985, 1.445], [0.0, -7.113, 1.445], [-4.557, -2.894, 1.775], [-3.038, -9.022, 1.775], [-1.519, -2.894, 1.775], [0.0, -9.022, 1.775], [-4.557, -4.785, 2.462], [-3.038, -10.913, 2.462], [-1.519, -4.785, 2.462], [0.0, -10.913, 2.462], [-4.557, -8.857, 3.178], [-3.038, -2.729, 3.178], [-1.519, -8.857, 3.178], [0.0, -2.729, 3.178], [-4.557, -10.747, 3.866], [-3.038, -4.619, 3.866], [-1.519, -10.747, 3.866], [0.0, -4.619, 3.866], [-4.557, -0.401, 4.196], [-3.038, -6.529, 4.196], [-1.519, -0.401, 4.196], [0.0, -6.529, 4.196], [-4.557, -7.522, 4.484], [-3.038, -1.394, 4.484], [-1.519, -7.522, 4.484], [0.0, -1.394, 4.484], [-4.556, -4.266, 5.018], [-3.042, -10.397, 5.025], [-1.517, -4.266, 5.031], [-0.0, -10.39, 5.026], [-4.554, -7.997, 6.249], [-3.044, -1.866, 6.248], [-1.507, -7.994, 6.257], [-0.016, -1.858, 6.254], [-4.548, -4.721, 6.796], [-0.007, -10.842, 6.806], [-3.05, -10.852, 6.807], [-1.512, -4.716, 6.816], [-1.524, -11.837, 7.082], [-3.029, -5.72, 7.081], [-6.069, -5.711, 7.094], [-4.572, -11.842, 7.107], [-3.035, -7.633, 7.412], [-4.565, -1.51, 7.41], [-6.062, -7.62, 7.415], [-1.537, -1.493, 7.415], [-4.584, -3.385, 8.084], [-3.028, -9.518, 8.109], [-1.54, -3.388, 8.145], [-6.052, -9.521, 8.144], [-3.042, -1.311, 8.784], [-4.558, -7.456, 8.785], [-0.02, -1.333, 8.798], [-1.507, -7.45, 8.803], [-1.472, -9.324, 9.498], [-3.083, -3.215, 9.51], [-0.049, -3.201, 9.553], [-4.519, -9.339, 9.555], [-1.437, -11.214, 9.834], [-3.139, -5.118, 9.84], [-0.134, -5.103, 9.883], [-4.478, -11.245, 9.925], [-6.014, 0.017, 10.079], [-4.667, -6.132, 10.145], [-1.636, -6.14, 10.163], [-2.946, -0.026, 10.198], [-4.576, -2.914, 10.635], [-2.975, -9.038, 10.674], [-6.026, -8.936, 10.798], [-1.613, -2.849, 10.81], [-5.408, -7.451, 11.941], [-2.293, -1.38, 11.99], [-2.803, -7.564, 12.189], [-5.778, -1.147, 12.433], [-4.134, -3.047, 12.506], [-0.782, -9.268, 12.576], [-1.188, -3.384, 12.748], [-2.318, -11.223, 13.127], [-5.416, -5.14, 13.096], [-2.781, -5.22, 13.584], [-5.823, -11.355, 13.834], [-0.915, -6.945, 13.875], [-3.845, -0.765, 13.919], [-4.334, -7.124, 14.248], [-1.322, -1.002, 14.377], [-2.423, -8.893, 14.418], [-5.495, -2.724, 14.593], [-2.844, -2.968, 14.77], [-5.809, -9.068, 14.843], [-0.881, -4.607, 15.098], [-3.861, -10.762, 15.174], [-4.422, -4.864, 15.55], [-1.384, -10.985, 15.649], [-2.457, -6.587, 15.857], [-5.466, -0.481, 15.961], [-5.91, -6.778, 16.199], [-2.87, -0.658, 16.267], [-3.954, -8.521, 16.484], [-0.997, -2.402, 16.516], [-1.38, -8.732, 16.876], [-4.408, -2.64, 16.913], [-5.548, -10.443, 17.248], [-2.534, -4.338, 17.192], [-2.941, -10.641, 17.611], [-5.99, -4.521, 17.539], [-4.059, -6.214, 17.824], [-1.002, -0.086, 17.879], [-1.465, -6.47, 18.239], [-4.462, -0.353, 18.295], [-5.601, -8.162, 18.522], [-2.541, -2.053, 18.56], [-2.994, -8.355, 18.865], [-5.993, -2.246, 18.902], [-1.083, -10.064, 19.247], [-4.109, -3.95, 19.207], [-4.552, -10.281, 19.624], [-1.477, -4.172, 19.584], [-2.614, -12.034, 19.909], [-5.683, -5.9, 19.848], [0.017, -12.217, 20.222], [-3.071, -6.089, 20.199], [-1.107, -7.82, 20.503], [-4.109, -1.704, 20.538], [-4.663, -8.04, 20.956], [-1.565, -1.95, 20.961]]}}, {"contact_face": "(111)", "contact_strains_percent": [1.1, -2.2], "area_angstrom2": 74.5, "formula": "Ga64Ni56O96Sb20", "electron_barrier_eV": 1.62, "hole_barrier_eV": 2.57, "interface_energy_J_per_m2": 1.7, "k_mesh": [4, 2, 1], "largest_force_eV_per_angstrom": 0.081, "relaxation_settled": true, "thickest_mixed_layer_angstrom": 0.0, "contact_atoms": 76, "contact_atoms_over_3.6_angstrom_from_the_semiconductors": 50, "structure_from_the_learned_potential": {"lattice_angstrom": [[-6.077, 0.0, 0.0], [0.0, -12.256, 0.0], [0.22, 2.821, 36.344]], "species": ["Ni", "Ni", "Ni", "Ni", "Ni", "Ni", "Ni", "Ni", "Sb", "Sb", "Ni", "Ni", "Ni", "Ni", "Sb", "Sb", "Ni", "Ni", "O", "O", "O", "O", "Ga", "Ga", "Ga", "Ga", "O", "O", "O", "O", "Ga", "Ga", "Ga", "Ga", "O", "O", "O", "O", "O", "O", "O", "O", "Ga", "Ga", "Ga", "Ga", "O", "O", "O", "O", "Ga", "Ga", "Ga", "Ga", "O", "O", "O", "O", "O", "O", "O", "O", "Ga", "Ga", "Ga", "Ga", "O", "O", "O", "O", "Ga", "Ga", "Ga", "Ga", "O", "O", "O", "O", "O", "O", "O", "O", "Ga", "Ga", "Ga", "Ga", "O", "O", "O", "O", "Ga", "Ga", "Ga", "Ga", "O", "O", "O", "O", "O", "O", "O", "O", "Ga", "Ga", "Ga", "Ga", "O", "O", "O", "O", "Ga", "Ga", "Ga", "Ga", "O", "O", "O", "O", "O", "O", "O", "O", "Ga", "Ga", "Ga", "Ga", "O", "O", "O", "O", "Ga", "Ga", "Ga", "Ga", "O", "O", "O", "O", "O", "O", "O", "O", "Ga", "Ga", "Ga", "Ga", "O", "O", "O", "O", "Ga", "Ga", "Ga", "Ga", "O", "O", "O", "O", "O", "O", "O", "O", "Ga", "Ga", "Ga", "Ga", "O", "O", "O", "O", "Ga", "Ga", "Ga", "Ga", "O", "O", "O", "O", "Ni", "Ni", "Sb", "Sb", "Ni", "Ni", "Ni", "Ni", "Sb", "Sb", "Ni", "Ni", "Ni", "Ni", "Ni", "Ni", "Ni", "Ni", "Sb", "Sb", "Ni", "Ni", "Ni", "Ni", "Sb", "Sb", "Ni", "Ni", "Ni", "Ni", "Ni", "Ni", "Ni", "Ni", "Sb", "Sb", "Ni", "Ni", "Ni", "Ni", "Sb", "Sb", "Ni", "Ni", "Ni", "Ni", "Ni", "Ni", "Ni", "Ni", "Sb", "Sb", "Ni", "Ni", "Ni", "Ni", "Sb", "Sb"], "cartesian_positions_angstrom": [[-3.51, -8.416, -14.727], [-0.559, -2.312, -14.68], [-2.51, -0.544, -14.334], [-5.464, -6.698, -14.289], [-1.93, -6.432, -14.017], [-5.073, -0.295, -13.984], [-0.892, -10.882, -13.72], [-3.956, -4.764, -13.637], [-3.465, -10.686, -13.235], [-0.476, -4.622, -13.138], [-5.372, -9.064, -13.154], [-2.44, -2.795, -12.948], [-1.815, -8.675, -12.716], [-5.226, -2.564, -12.496], [-0.918, -0.818, -12.378], [-3.615, -6.975, -12.32], [-3.651, -0.897, -11.978], [-6.021, -7.381, -11.744], [-1.416, -12.155, -10.652], [-4.458, -12.139, -10.647], [-0.064, -5.896, -10.634], [-3.132, -5.992, -10.622], [-3.092, -2.68, -10.32], [-1.472, -8.848, -10.291], [-6.061, -2.784, -10.159], [-4.635, -8.874, -10.151], [-1.572, -3.716, -9.982], [-3.05, -9.84, -9.996], [-4.537, -3.749, -9.823], [-0.014, -9.938, -9.82], [-1.571, -5.645, -9.489], [-5.995, -11.812, -9.467], [-3.006, -11.761, -9.459], [-4.618, -5.634, -9.433], [-1.538, -7.576, -8.849], [-3.014, -1.448, -8.838], [-6.057, -1.455, -8.833], [-4.583, -7.565, -8.803], [-1.52, -11.632, -8.121], [-3.042, -5.502, -8.105], [-4.54, -11.632, -8.085], [-0.026, -5.492, -8.08], [-1.52, -1.296, -7.434], [-3.044, -7.424, -7.431], [-4.536, -1.299, -7.42], [-0.021, -7.417, -7.417], [-3.044, -9.334, -7.133], [-1.512, -3.199, -7.122], [-0.006, -9.322, -7.087], [-4.553, -3.196, -7.083], [-1.524, -10.309, -6.795], [-3.031, -4.177, -6.791], [-4.564, -10.3, -6.777], [-6.074, -4.171, -6.769], [-4.563, -7.05, -6.266], [-3.028, -0.92, -6.265], [-1.532, -7.053, -6.267], [0.004, -0.927, -6.275], [-4.557, -10.782, -5.019], [-3.036, -4.65, -5.025], [-1.522, -10.779, -5.028], [-0.001, -4.657, -5.015], [-4.557, -7.505, -4.484], [-3.038, -1.377, -4.484], [-1.519, -7.505, -4.484], [0.0, -1.377, -4.484], [-4.557, -2.371, -4.196], [-3.038, -8.498, -4.196], [-1.519, -2.371, -4.196], [0.0, -8.498, -4.196], [-4.557, -4.28, -3.866], [-3.038, -10.408, -3.866], [-1.519, -4.28, -3.866], [0.0, -10.408, -3.866], [-4.557, -6.171, -3.178], [-3.038, -0.043, -3.178], [-1.519, -6.171, -3.178], [0.0, -0.043, -3.178], [-4.557, -10.242, -2.462], [-3.038, -4.115, -2.462], [-1.519, -10.242, -2.462], [0.0, -4.115, -2.462], [-4.557, -12.133, -1.775], [-3.038, -6.005, -1.775], [-1.519, -12.133, -1.775], [0.0, -6.005, -1.775], [-4.557, -1.787, -1.445], [-3.038, -7.915, -1.445], [-1.519, -1.787, -1.445], [0.0, -7.915, -1.445], [-4.557, -8.908, -1.156], [-3.038, -2.78, -1.156], [-1.519, -8.908, -1.156], [0.0, -2.78, -1.156], [-4.557, -5.652, -0.616], [-3.038, -11.78, -0.616], [-1.519, -5.652, -0.616], [0.0, -11.78, -0.616], [-4.557, -9.376, 0.616], [-3.038, -3.248, 0.616], [-1.519, -9.376, 0.616], [0.0, -3.248, 0.616], [-4.557, -6.119, 1.156], [-3.038, -12.247, 1.156], [-1.519, -6.119, 1.156], [0.0, -12.247, 1.156], [-4.557, -0.985, 1.445], [-3.038, -7.113, 1.445], [-1.519, -0.985, 1.445], [0.0, -7.113, 1.445], [-4.557, -2.894, 1.775], [-3.038, -9.022, 1.775], [-1.519, -2.894, 1.775], [0.0, -9.022, 1.775], [-4.557, -4.785, 2.462], [-3.038, -10.913, 2.462], [-1.519, -4.785, 2.462], [0.0, -10.913, 2.462], [-4.557, -8.857, 3.178], [-3.038, -2.729, 3.178], [-1.519, -8.857, 3.178], [0.0, -2.729, 3.178], [-4.557, -10.747, 3.866], [-3.038, -4.619, 3.866], [-1.519, -10.747, 3.866], [0.0, -4.619, 3.866], [-4.557, -0.401, 4.196], [-3.038, -6.529, 4.196], [-1.519, -0.401, 4.196], [0.0, -6.529, 4.196], [-4.557, -7.522, 4.484], [-3.038, -1.394, 4.484], [-1.519, -7.522, 4.484], [0.0, -1.394, 4.484], [-4.56, -4.246, 5.025], [-3.038, -10.372, 5.019], [-1.518, -4.24, 5.015], [0.002, -10.376, 5.028], [-4.57, -7.979, 6.265], [-3.033, -1.847, 6.267], [-1.523, -7.972, 6.274], [0.012, -1.845, 6.267], [-1.521, -4.728, 6.769], [-3.03, -10.854, 6.777], [-4.564, -4.722, 6.79], [-6.07, -10.847, 6.795], [-3.042, -5.704, 7.079], [-1.512, -11.833, 7.089], [-0.006, -5.7, 7.12], [-4.55, -11.822, 7.132], [-1.499, -1.483, 7.418], [-3.061, -7.6, 7.418], [-4.553, -1.476, 7.43], [-6.078, -7.603, 7.434], [-1.493, -3.407, 8.08], [-3.057, -9.522, 8.085], [-4.554, -3.397, 8.104], [-6.079, -9.524, 8.118], [-3.015, -1.336, 8.806], [-1.542, -7.444, 8.831], [-4.582, -7.451, 8.838], [-6.059, -1.323, 8.851], [-2.978, -3.266, 9.434], [-4.596, -9.391, 9.459], [-1.604, -9.343, 9.467], [-6.025, -3.256, 9.489], [-3.055, -5.151, 9.814], [-1.509, -11.218, 9.826], [-4.551, -11.312, 9.992], [-6.024, -5.185, 9.982], [-2.966, -0.022, 10.146], [-1.533, -6.118, 10.157], [-0.049, -0.049, 10.288], [-4.5, -6.215, 10.314], [-4.464, -2.914, 10.624], [-1.454, -3.006, 10.638], [-3.14, -9.012, 10.644], [-0.108, -9.001, 10.651], [-1.565, -1.523, 11.753], [-3.94, -8.006, 11.984], [-3.975, -1.914, 12.313], [-0.594, -8.078, 12.377], [-2.363, -6.329, 12.492], [-5.773, -0.215, 12.712], [-5.156, -6.099, 12.945], [-2.217, -12.081, 13.146], [-1.037, -4.271, 13.128], [-4.125, -10.462, 13.236], [-3.634, -4.13, 13.63], [-0.622, -10.265, 13.718], [-2.514, -8.6, 13.985], [-5.66, -2.462, 14.012], [-2.127, -2.198, 14.282], [-5.08, -8.351, 14.334], [-4.079, -0.479, 14.721], [-0.955, -6.583, 14.68], [-0.614, -0.289, 15.076], [-3.572, -6.41, 14.905], [-5.547, -4.716, 15.195], [-2.557, -10.821, 15.302], [-2.018, -4.474, 15.634], [-5.079, -10.611, 15.711], [-3.968, -2.791, 15.976], [-0.909, -8.901, 16.0], [-0.541, -2.587, 16.335], [-3.553, -8.697, 16.329], [-2.485, -0.871, 16.668], [-5.449, -6.976, 16.592], [-5.046, -0.656, 17.078], [-1.986, -6.761, 16.995], [-0.9, -11.187, 17.36], [-3.906, -5.052, 17.282], [-3.514, -10.985, 17.704], [-0.446, -4.854, 17.633], [-2.395, -3.155, 17.975], [-5.43, -9.286, 17.981], [-4.977, -2.92, 18.364], [-1.942, -9.045, 18.361], [-0.846, -1.22, 18.705], [-3.855, -7.345, 18.638], [-3.465, -1.021, 19.058], [-0.394, -7.144, 18.981], [-5.385, -11.569, 19.346], [-2.323, -5.418, 19.261], [-1.921, -11.354, 19.75], [-4.886, -5.205, 19.671], [-3.818, -9.631, 20.013], [-0.754, -3.486, 20.002], [-0.384, -9.43, 20.343], [-3.402, -3.284, 20.363], [-5.354, -1.6, 20.705], [-2.293, -7.721, 20.634], [-1.825, -1.358, 21.14], [-4.814, -7.51, 21.038], [-3.797, -11.92, 21.435], [-0.68, -5.786, 21.262]]}, "structure_relaxed_in_r2scan": {"lattice_angstrom": [[-6.077, 0.0, 0.0], [0.0, -12.256, 0.0], [0.278, 2.792, 36.372]], "species": ["Ni", "Ni", "Ni", "Ni", "Ni", "Ni", "Ni", "Ni", "Sb", "Sb", "Ni", "Ni", "Ni", "Ni", "Sb", "Sb", "Ni", "Ni", "O", "O", "O", "O", "Ga", "Ga", "Ga", "Ga", "O", "O", "O", "O", "Ga", "Ga", "Ga", "Ga", "O", "O", "O", "O", "O", "O", "O", "O", "Ga", "Ga", "Ga", "Ga", "O", "O", "O", "O", "Ga", "Ga", "Ga", "Ga", "O", "O", "O", "O", "O", "O", "O", "O", "Ga", "Ga", "Ga", "Ga", "O", "O", "O", "O", "Ga", "Ga", "Ga", "Ga", "O", "O", "O", "O", "O", "O", "O", "O", "Ga", "Ga", "Ga", "Ga", "O", "O", "O", "O", "Ga", "Ga", "Ga", "Ga", "O", "O", "O", "O", "O", "O", "O", "O", "Ga", "Ga", "Ga", "Ga", "O", "O", "O", "O", "Ga", "Ga", "Ga", "Ga", "O", "O", "O", "O", "O", "O", "O", "O", "Ga", "Ga", "Ga", "Ga", "O", "O", "O", "O", "Ga", "Ga", "Ga", "Ga", "O", "O", "O", "O", "O", "O", "O", "O", "Ga", "Ga", "Ga", "Ga", "O", "O", "O", "O", "Ga", "Ga", "Ga", "Ga", "O", "O", "O", "O", "O", "O", "O", "O", "Ga", "Ga", "Ga", "Ga", "O", "O", "O", "O", "Ga", "Ga", "Ga", "Ga", "O", "O", "O", "O", "Ni", "Ni", "Sb", "Sb", "Ni", "Ni", "Ni", "Ni", "Sb", "Sb", "Ni", "Ni", "Ni", "Ni", "Ni", "Ni", "Ni", "Ni", "Sb", "Sb", "Ni", "Ni", "Ni", "Ni", "Sb", "Sb", "Ni", "Ni", "Ni", "Ni", "Ni", "Ni", "Ni", "Ni", "Sb", "Sb", "Ni", "Ni", "Ni", "Ni", "Sb", "Sb", "Ni", "Ni", "Ni", "Ni", "Ni", "Ni", "Ni", "Ni", "Sb", "Sb", "Ni", "Ni", "Ni", "Ni", "Sb", "Sb"], "cartesian_positions_angstrom": [[-3.546, -8.378, -14.728], [-0.575, -2.258, -14.693], [-2.524, -0.525, -14.356], [-5.479, -6.682, -14.287], [-1.932, -6.345, -14.014], [-5.105, -0.222, -14.018], [-0.941, -10.845, -13.736], [-3.973, -4.716, -13.638], [-3.468, -10.643, -13.244], [-0.462, -4.539, -13.203], [-5.412, -9.066, -13.223], [-2.447, -2.759, -12.943], [-1.793, -8.591, -12.726], [-5.224, -2.515, -12.482], [-0.925, -0.787, -12.402], [-3.613, -6.935, -12.32], [-3.64, -0.819, -12.01], [-5.949, -7.472, -11.704], [-1.41, -12.152, -10.664], [-4.465, -12.138, -10.627], [-0.036, -5.943, -10.622], [-3.128, -5.966, -10.624], [-3.099, -2.697, -10.341], [-1.474, -8.859, -10.297], [-6.064, -2.781, -10.176], [-4.632, -8.874, -10.144], [-1.566, -3.725, -9.968], [-3.052, -9.847, -9.972], [-4.547, -3.748, -9.797], [-0.011, -9.94, -9.799], [-1.553, -5.654, -9.502], [-5.99, -11.812, -9.472], [-3.006, -11.763, -9.456], [-4.615, -5.63, -9.43], [-1.538, -7.58, -8.837], [-3.012, -1.452, -8.843], [-6.058, -1.456, -8.824], [-4.572, -7.568, -8.78], [-1.521, -11.632, -8.12], [-3.036, -5.501, -8.102], [-4.536, -11.634, -8.076], [-0.025, -5.491, -8.071], [-1.518, -1.295, -7.447], [-3.04, -7.417, -7.437], [-4.535, -1.297, -7.429], [-0.018, -7.409, -7.421], [-3.043, -9.328, -7.109], [-1.511, -3.192, -7.104], [-0.005, -9.314, -7.068], [-4.55, -3.188, -7.064], [-1.522, -10.305, -6.801], [-3.029, -4.173, -6.797], [-4.563, -10.295, -6.779], [-6.072, -4.164, -6.773], [-4.56, -7.049, -6.258], [-3.026, -0.928, -6.264], [-1.53, -7.055, -6.26], [0.003, -0.93, -6.27], [-4.557, -10.771, -5.013], [-3.035, -4.635, -5.021], [-1.521, -10.767, -5.024], [-0.001, -4.642, -5.01], [-4.557, -7.505, -4.484], [-3.038, -1.377, -4.484], [-1.519, -7.505, -4.484], [0.0, -1.377, -4.484], [-4.557, -2.371, -4.196], [-3.038, -8.498, -4.196], [-1.519, -2.371, -4.196], [0.0, -8.498, -4.196], [-4.557, -4.28, -3.866], [-3.038, -10.408, -3.866], [-1.519, -4.28, -3.866], [0.0, -10.408, -3.866], [-4.557, -6.171, -3.178], [-3.038, -0.043, -3.178], [-1.519, -6.171, -3.178], [0.0, -0.043, -3.178], [-4.557, -10.242, -2.462], [-3.038, -4.115, -2.462], [-1.519, -10.242, -2.462], [0.0, -4.115, -2.462], [-4.557, -12.133, -1.775], [-3.038, -6.005, -1.775], [-1.519, -12.133, -1.775], [0.0, -6.005, -1.775], [-4.557, -1.787, -1.445], [-3.038, -7.915, -1.445], [-1.519, -1.787, -1.445], [0.0, -7.915, -1.445], [-4.557, -8.908, -1.156], [-3.038, -2.78, -1.156], [-1.519, -8.908, -1.156], [0.0, -2.78, -1.156], [-4.557, -5.652, -0.616], [-3.038, -11.78, -0.616], [-1.519, -5.652, -0.616], [0.0, -11.78, -0.616], [-4.557, -9.376, 0.616], [-3.038, -3.248, 0.616], [-1.519, -9.376, 0.616], [0.0, -3.248, 0.616], [-4.557, -6.119, 1.156], [-3.038, -12.247, 1.156], [-1.519, -6.119, 1.156], [0.0, -12.247, 1.156], [-4.557, -0.985, 1.445], [-3.038, -7.113, 1.445], [-1.519, -0.985, 1.445], [0.0, -7.113, 1.445], [-4.557, -2.894, 1.775], [-3.038, -9.022, 1.775], [-1.519, -2.894, 1.775], [0.0, -9.022, 1.775], [-4.557, -4.785, 2.462], [-3.038, -10.913, 2.462], [-1.519, -4.785, 2.462], [0.0, -10.913, 2.462], [-4.557, -8.857, 3.178], [-3.038, -2.729, 3.178], [-1.519, -8.857, 3.178], [0.0, -2.729, 3.178], [-4.557, -10.747, 3.866], [-3.038, -4.619, 3.866], [-1.519, -10.747, 3.866], [0.0, -4.619, 3.866], [-4.557, -0.401, 4.196], [-3.038, -6.529, 4.196], [-1.519, -0.401, 4.196], [0.0, -6.529, 4.196], [-4.557, -7.522, 4.484], [-3.038, -1.394, 4.484], [-1.519, -7.522, 4.484], [0.0, -1.394, 4.484], [-4.561, -4.264, 5.021], [-3.039, -10.384, 5.013], [-1.519, -4.257, 5.01], [0.001, -10.388, 5.024], [-4.571, -7.972, 6.264], [-3.037, -1.85, 6.258], [-1.524, -7.969, 6.27], [0.009, -1.844, 6.26], [-1.526, -4.734, 6.773], [-3.034, -10.859, 6.779], [-4.569, -4.725, 6.797], [-6.075, -10.85, 6.801], [-3.047, -5.71, 7.063], [-1.516, -11.84, 7.067], [-0.01, -5.706, 7.104], [-4.554, -11.827, 7.109], [-1.503, -1.489, 7.421], [-3.063, -7.601, 7.428], [-4.558, -1.482, 7.436], [-6.08, -7.603, 7.446], [-1.497, -3.407, 8.071], [-3.062, -9.52, 8.076], [-4.563, -3.397, 8.102], [-6.077, -9.522, 8.119], [-3.028, -1.33, 8.779], [-1.542, -7.442, 8.822], [-4.587, -7.446, 8.841], [-6.061, -1.317, 8.836], [-2.985, -3.266, 9.43], [-4.594, -9.39, 9.454], [-1.61, -9.341, 9.471], [-6.048, -3.243, 9.502], [-3.054, -5.149, 9.794], [-1.514, -11.212, 9.796], [-4.55, -11.306, 9.969], [-6.034, -5.172, 9.966], [-2.968, -0.022, 10.143], [-1.537, -6.116, 10.173], [-0.051, -0.038, 10.295], [-4.501, -6.2, 10.339], [-4.474, -2.93, 10.623], [-1.488, -2.954, 10.623], [-3.136, -9.015, 10.627], [-0.115, -9.0, 10.664], [-1.655, -1.424, 11.703], [-3.971, -8.076, 12.005], [-3.995, -1.955, 12.317], [-0.611, -8.104, 12.397], [-2.39, -6.377, 12.476], [-5.816, -0.298, 12.723], [-5.165, -6.133, 12.938], [-2.202, -12.081, 13.217], [-1.076, -4.352, 13.199], [-4.145, -10.503, 13.239], [-3.641, -4.174, 13.633], [-0.598, -10.301, 13.732], [-2.509, -8.666, 14.014], [-5.684, -2.543, 14.005], [-2.135, -2.209, 14.284], [-5.09, -8.365, 14.352], [-4.069, -0.511, 14.724], [-0.964, -6.63, 14.687], [-0.587, -0.315, 15.108], [-3.559, -6.437, 14.914], [-5.529, -4.778, 15.224], [-2.547, -10.864, 15.348], [-2.018, -4.487, 15.67], [-5.067, -10.63, 15.737], [-3.976, -2.818, 15.96], [-0.917, -8.933, 16.004], [-0.551, -2.607, 16.331], [-3.56, -8.714, 16.344], [-2.476, -0.901, 16.679], [-5.446, -6.997, 16.599], [-5.034, -0.681, 17.104], [-1.977, -6.774, 17.016], [-0.876, -11.206, 17.392], [-3.885, -5.06, 17.303], [-3.492, -10.999, 17.725], [-0.417, -4.855, 17.644], [-2.386, -3.174, 17.989], [-5.419, -9.297, 17.99], [-4.954, -2.918, 18.377], [-1.921, -9.051, 18.377], [-0.846, -1.237, 18.722], [-3.847, -7.35, 18.64], [-3.456, -1.032, 19.063], [-0.387, -7.142, 18.973], [-5.362, -11.575, 19.35], [-2.306, -5.411, 19.262], [-1.893, -11.352, 19.767], [-4.863, -5.192, 19.687], [-3.779, -9.636, 20.023], [-0.712, -3.486, 20.035], [-0.345, -9.417, 20.363], [-3.363, -3.276, 20.406], [-5.32, -1.607, 20.697], [-2.271, -7.72, 20.629], [-1.808, -1.316, 21.142], [-4.791, -7.487, 21.017], [-3.779, -11.914, 21.453], [-0.675, -5.78, 21.258]]}}, {"contact_face": "(010)", "contact_strains_percent": [3.1, -5.1], "area_angstrom2": 55.9, "formula": "Ga48Ni56O72Sb22", "electron_barrier_eV": 1.19, "hole_barrier_eV": 3.0, "interface_energy_J_per_m2": 1.58, "k_mesh": [4, 4, 1], "largest_force_eV_per_angstrom": 0.108, "relaxation_settled": true, "thickest_mixed_layer_angstrom": 0.0, "contact_atoms": 78, "contact_atoms_over_3.6_angstrom_from_the_semiconductors": 62, "structure_from_the_learned_potential": {"lattice_angstrom": [[-1.519, 6.128, 0.0], [-9.115, 0.0, 0.0], [-5.14, 2.466, 41.532]], "species": ["Ni", "Ni", "Ni", "Sb", "Sb", "Sb", "Ni", "Ni", "Ni", "Ni", "Ni", "Ni", "Sb", "Ni", "Sb", "Ni", "Sb", "Ni", "O", "O", "O", "Ga", "Ga", "Ga", "O", "O", "O", "Ga", "Ga", "Ga", "O", "O", "O", "O", "O", "O", "Ga", "Ga", "Ga", "O", "O", "O", "Ga", "Ga", "Ga", "O", "O", "O", "O", "O", "O", "Ga", "Ga", "Ga", "O", "O", "O", "Ga", "Ga", "Ga", "O", "O", "O", "O", "O", "O", "Ga", "Ga", "Ga", "O", "O", "O", "Ga", "Ga", "Ga", "O", "O", "O", "O", "O", "O", "Ga", "Ga", "Ga", "O", "O", "O", "Ga", "Ga", "Ga", "O", "O", "O", "O", "O", "O", "Ga", "Ga", "Ga", "O", "O", "O", "Ga", "Ga", "Ga", "O", "O", "O", "O", "O", "O", "Ga", "Ga", "Ga", "O", "O", "O", "Ga", "Ga", "Ga", "O", "O", "O", "O", "O", "O", "Ga", "Ga", "Ga", "O", "O", "O", "Ga", "Ga", "Ga", "O", "O", "O", "Sb", "Sb", "Ni", "Sb", "Ni", "Sb", "Ni", "Ni", "Ni", "Ni", "Ni", "Ni", "Sb", "Ni", "Ni", "Sb", "Sb", "Ni", "Ni", "Ni", "Ni", "Ni", "Ni", "Ni", "Sb", "Sb", "Sb", "Ni", "Ni", "Ni", "Ni", "Ni", "Ni", "Ni", "Ni", "Ni", "Sb", "Sb", "Sb", "Ni", "Ni", "Ni", "Ni", "Ni", "Ni", "Ni", "Ni", "Ni", "Sb", "Sb", "Sb", "Ni", "Ni", "Ni", "Ni", "Ni", "Ni", "Ni", "Ni", "Ni"], "cartesian_positions_angstrom": [[-7.995, 1.363, -15.259], [-5.975, 5.472, -15.217], [-2.468, 3.428, -15.202], [-1.385, 0.926, -15.182], [-8.442, 4.933, -15.18], [-4.979, 2.959, -15.175], [-9.472, 2.962, -13.936], [-3.898, 5.123, -13.917], [-5.957, 0.908, -13.902], [-1.382, 5.376, -13.888], [-3.493, 1.358, -13.819], [-7.057, 3.289, -13.668], [-8.029, 1.212, -12.577], [-4.863, 3.284, -12.551], [-2.363, 3.462, -12.515], [-1.388, 0.891, -12.496], [-6.029, 5.523, -12.466], [-8.461, 4.785, -12.191], [-7.548, 0.08, -10.782], [-1.498, 0.208, -10.714], [-4.527, 0.179, -10.612], [-7.646, 3.502, -10.299], [-4.565, 3.342, -10.196], [-1.532, 3.286, -10.015], [-6.162, 2.401, -9.96], [-9.073, 2.354, -9.88], [-3.077, 2.351, -9.665], [-9.13, 0.435, -9.513], [-2.985, 0.439, -9.495], [-6.078, 0.506, -9.47], [-4.542, 4.679, -8.859], [-7.606, 4.717, -8.846], [-1.501, 4.697, -8.826], [-7.606, 0.63, -8.148], [-4.576, 0.62, -8.093], [-1.505, 0.605, -8.087], [-6.083, 4.85, -7.434], [-9.105, 4.853, -7.409], [-3.042, 4.846, -7.387], [-6.073, 2.936, -7.151], [-9.127, 2.938, -7.127], [-3.029, 2.951, -7.044], [-7.598, 1.963, -6.814], [-4.555, 1.955, -6.789], [-1.518, 1.94, -6.774], [-1.51, 5.223, -6.265], [-7.597, 5.205, -6.269], [-4.569, 5.212, -6.27], [-7.596, 1.49, -5.046], [-4.56, 1.478, -5.027], [-1.517, 1.463, -5.019], [-1.519, 4.751, -4.484], [-7.596, 4.751, -4.484], [-4.557, 4.751, -4.484], [-9.115, 3.757, -4.196], [-6.076, 3.757, -4.196], [-3.038, 3.757, -4.196], [-9.115, 1.848, -3.866], [-6.076, 1.848, -3.866], [-3.038, 1.848, -3.866], [-1.519, 6.085, -3.178], [-7.596, 6.085, -3.178], [-4.557, 6.085, -3.178], [-7.596, 2.013, -2.462], [-4.557, 2.013, -2.462], [-1.519, 2.013, -2.462], [-7.596, 0.123, -1.775], [-4.557, 0.123, -1.775], [-1.519, 0.123, -1.775], [-9.115, 4.341, -1.445], [-6.076, 4.341, -1.445], [-3.038, 4.341, -1.445], [-7.596, 3.348, -1.156], [-4.557, 3.348, -1.156], [-1.519, 3.348, -1.156], [-9.115, 0.476, -0.616], [-6.076, 0.476, -0.616], [-3.038, 0.476, -0.616], [-7.596, 2.88, 0.616], [-4.557, 2.88, 0.616], [-1.519, 2.88, 0.616], [-9.115, 0.008, 1.156], [-6.076, 0.008, 1.156], [-3.038, 0.008, 1.156], [-9.115, 5.143, 1.445], [-6.076, 5.143, 1.445], [-3.038, 5.143, 1.445], [-9.115, 3.233, 1.775], [-6.076, 3.233, 1.775], [-3.038, 3.233, 1.775], [-9.115, 1.343, 2.462], [-6.076, 1.343, 2.462], [-3.038, 1.343, 2.462], [-7.596, 3.399, 3.178], [-4.557, 3.399, 3.178], [-1.519, 3.399, 3.178], [-7.596, 1.509, 3.866], [-4.557, 1.509, 3.866], [-1.519, 1.509, 3.866], [-9.115, 5.727, 4.196], [-6.076, 5.727, 4.196], [-3.038, 5.727, 4.196], [-7.596, 4.734, 4.484], [-4.557, 4.734, 4.484], [-1.519, 4.734, 4.484], [-9.114, 1.873, 5.046], [-6.075, 1.876, 5.037], [-3.04, 1.886, 5.023], [-7.605, 4.278, 6.273], [-4.556, 4.253, 6.252], [-1.509, 4.278, 6.28], [-3.037, 1.409, 6.774], [-6.077, 1.395, 6.796], [-9.112, 1.411, 6.821], [-1.523, 0.41, 7.1], [-7.594, 0.412, 7.124], [-4.552, 0.41, 7.127], [-6.082, 4.613, 7.377], [-3.028, 4.624, 7.395], [-9.116, 4.639, 7.447], [-3.041, 2.734, 8.093], [-6.077, 2.734, 8.113], [-9.1, 2.757, 8.131], [-4.555, 4.786, 8.765], [-7.597, 4.774, 8.873], [-1.513, 4.795, 8.922], [-1.498, 2.91, 9.481], [-4.612, 2.913, 9.477], [-7.573, 2.898, 9.597], [-1.446, 1.013, 9.794], [-7.595, 0.989, 9.857], [-4.553, 0.993, 9.878], [-2.988, 0.061, 9.928], [-7.597, 6.13, 10.135], [-10.604, 6.081, 10.354], [-3.077, 3.162, 10.638], [-6.053, 3.249, 10.727], [-9.125, 3.16, 10.777], [-4.069, 5.524, 12.411], [-3.471, 2.478, 12.52], [-5.797, 3.541, 12.605], [-9.309, 2.297, 12.637], [-1.501, 5.926, 12.745], [-7.777, 5.813, 12.787], [-1.883, 3.535, 14.09], [-7.564, 1.386, 14.209], [-5.116, 1.58, 14.219], [-8.492, 3.922, 14.27], [-5.651, 5.383, 14.343], [-3.149, 5.737, 14.623], [-6.487, 3.286, 15.535], [-9.607, 1.889, 15.516], [-4.039, 3.722, 15.526], [-10.059, 5.485, 15.573], [-2.994, 1.377, 15.631], [-7.596, 5.924, 15.656], [-1.945, 3.47, 16.876], [-5.481, 5.423, 16.915], [-7.558, 1.387, 16.929], [-8.569, 3.807, 16.917], [-3.022, 5.828, 17.066], [-5.075, 1.72, 16.998], [-0.49, 1.834, 18.262], [-4.021, 3.805, 18.273], [-7.562, 5.864, 18.285], [-10.049, 5.4, 18.277], [-2.978, 1.322, 18.283], [-6.525, 3.347, 18.27], [-8.588, 3.798, 19.605], [-3.016, 5.838, 19.614], [-5.055, 1.739, 19.622], [-1.951, 3.427, 19.638], [-5.49, 5.446, 19.631], [-7.535, 1.37, 19.626], [-10.06, 5.42, 20.962], [-2.975, 1.327, 20.963], [-6.522, 3.366, 20.959], [-0.477, 1.823, 20.956], [-4.022, 3.851, 20.955], [-7.566, 5.898, 20.959], [-1.948, 3.416, 22.279], [-5.502, 5.451, 22.282], [-7.523, 1.373, 22.281], [-8.586, 3.803, 22.317], [-3.019, 5.836, 22.302], [-5.045, 1.749, 22.316], [-0.474, 1.796, 23.632], [-4.022, 3.825, 23.62], [-7.573, 5.886, 23.644], [-10.068, 5.399, 23.651], [-2.973, 1.302, 23.65], [-6.525, 3.346, 23.652], [-8.597, 3.807, 24.972], [-3.028, 5.818, 24.943], [-5.04, 1.747, 24.965], [-1.947, 3.412, 24.98], [-5.506, 5.445, 24.97], [-7.526, 1.387, 24.995]]}, "structure_relaxed_in_r2scan": {"lattice_angstrom": [[-1.519, 6.128, 0.0], [-9.115, 0.0, 0.0], [-5.105, 2.504, 41.492]], "species": ["Ni", "Ni", "Ni", "Sb", "Sb", "Sb", "Ni", "Ni", "Ni", "Ni", "Ni", "Ni", "Sb", "Ni", "Sb", "Ni", "Sb", "Ni", "O", "O", "O", "Ga", "Ga", "Ga", "O", "O", "O", "Ga", "Ga", "Ga", "O", "O", "O", "O", "O", "O", "Ga", "Ga", "Ga", "O", "O", "O", "Ga", "Ga", "Ga", "O", "O", "O", "O", "O", "O", "Ga", "Ga", "Ga", "O", "O", "O", "Ga", "Ga", "Ga", "O", "O", "O", "O", "O", "O", "Ga", "Ga", "Ga", "O", "O", "O", "Ga", "Ga", "Ga", "O", "O", "O", "O", "O", "O", "Ga", "Ga", "Ga", "O", "O", "O", "Ga", "Ga", "Ga", "O", "O", "O", "O", "O", "O", "Ga", "Ga", "Ga", "O", "O", "O", "Ga", "Ga", "Ga", "O", "O", "O", "O", "O", "O", "Ga", "Ga", "Ga", "O", "O", "O", "Ga", "Ga", "Ga", "O", "O", "O", "O", "O", "O", "Ga", "Ga", "Ga", "O", "O", "O", "Ga", "Ga", "Ga", "O", "O", "O", "Sb", "Sb", "Ni", "Sb", "Ni", "Sb", "Ni", "Ni", "Ni", "Ni", "Ni", "Ni", "Sb", "Ni", "Ni", "Sb", "Sb", "Ni", "Ni", "Ni", "Ni", "Ni", "Ni", "Ni", "Sb", "Sb", "Sb", "Ni", "Ni", "Ni", "Ni", "Ni", "Ni", "Ni", "Ni", "Ni", "Sb", "Sb", "Sb", "Ni", "Ni", "Ni", "Ni", "Ni", "Ni", "Ni", "Ni", "Ni", "Sb", "Sb", "Sb", "Ni", "Ni", "Ni", "Ni", "Ni", "Ni", "Ni", "Ni", "Ni"], "cartesian_positions_angstrom": [[-8.017, 1.363, -15.263], [-5.964, 5.478, -15.21], [-2.501, 3.448, -15.206], [-1.412, 0.9, -15.167], [-8.431, 4.903, -15.168], [-5.009, 2.95, -15.147], [-9.497, 2.935, -13.98], [-3.892, 5.09, -13.91], [-5.976, 0.876, -13.923], [-1.381, 5.348, -13.904], [-3.518, 1.346, -13.807], [-7.076, 3.286, -13.539], [-8.055, 1.18, -12.606], [-4.839, 3.261, -12.539], [-2.344, 3.441, -12.512], [-1.389, 0.858, -12.509], [-6.01, 5.507, -12.468], [-8.444, 4.812, -12.169], [-7.557, 0.097, -10.765], [-1.5, 0.233, -10.688], [-4.521, 0.176, -10.613], [-7.63, 3.506, -10.292], [-4.551, 3.352, -10.189], [-1.528, 3.299, -10.039], [-6.146, 2.407, -9.93], [-9.062, 2.368, -9.861], [-3.072, 2.361, -9.626], [-9.124, 0.445, -9.517], [-2.983, 0.456, -9.492], [-6.075, 0.517, -9.48], [-4.539, 4.692, -8.832], [-7.602, 4.727, -8.828], [-1.5, 4.701, -8.81], [-7.601, 0.64, -8.134], [-4.578, 0.633, -8.085], [-1.499, 0.616, -8.07], [-6.08, 4.868, -7.44], [-9.105, 4.868, -7.42], [-3.039, 4.86, -7.397], [-6.072, 2.956, -7.114], [-9.123, 2.955, -7.097], [-3.028, 2.97, -7.008], [-7.596, 1.975, -6.818], [-4.553, 1.97, -6.793], [-1.517, 1.956, -6.777], [-1.507, 5.226, -6.253], [-7.597, 5.21, -6.258], [-4.567, 5.219, -6.257], [-7.595, 1.506, -5.036], [-4.56, 1.495, -5.019], [-1.516, 1.481, -5.01], [-1.519, 4.751, -4.484], [-7.596, 4.751, -4.484], [-4.557, 4.751, -4.484], [-9.115, 3.757, -4.196], [-6.076, 3.757, -4.196], [-3.038, 3.757, -4.196], [-9.115, 1.848, -3.866], [-6.076, 1.848, -3.866], [-3.038, 1.848, -3.866], [-1.519, 6.085, -3.178], [-7.596, 6.085, -3.178], [-4.557, 6.085, -3.178], [-7.596, 2.013, -2.462], [-4.557, 2.013, -2.462], [-1.519, 2.013, -2.462], [-7.596, 0.123, -1.775], [-4.557, 0.123, -1.775], [-1.519, 0.123, -1.775], [-9.115, 4.341, -1.445], [-6.076, 4.341, -1.445], [-3.038, 4.341, -1.445], [-7.596, 3.348, -1.156], [-4.557, 3.348, -1.156], [-1.519, 3.348, -1.156], [-9.115, 0.476, -0.616], [-6.076, 0.476, -0.616], [-3.038, 0.476, -0.616], [-7.596, 2.88, 0.616], [-4.557, 2.88, 0.616], [-1.519, 2.88, 0.616], [-9.115, 0.008, 1.156], [-6.076, 0.008, 1.156], [-3.038, 0.008, 1.156], [-9.115, 5.143, 1.445], [-6.076, 5.143, 1.445], [-3.038, 5.143, 1.445], [-9.115, 3.233, 1.775], [-6.076, 3.233, 1.775], [-3.038, 3.233, 1.775], [-9.115, 1.343, 2.462], [-6.076, 1.343, 2.462], [-3.038, 1.343, 2.462], [-7.596, 3.399, 3.178], [-4.557, 3.399, 3.178], [-1.519, 3.399, 3.178], [-7.596, 1.509, 3.866], [-4.557, 1.509, 3.866], [-1.519, 1.509, 3.866], [-9.115, 5.727, 4.196], [-6.076, 5.727, 4.196], [-3.038, 5.727, 4.196], [-7.596, 4.734, 4.484], [-4.557, 4.734, 4.484], [-1.519, 4.734, 4.484], [-9.115, 1.855, 5.034], [-6.078, 1.857, 5.026], [-3.041, 1.862, 5.012], [-7.611, 4.274, 6.264], [-4.565, 4.254, 6.243], [-1.514, 4.276, 6.266], [-3.044, 1.383, 6.777], [-6.086, 1.379, 6.798], [-9.121, 1.394, 6.822], [-1.527, 0.388, 7.067], [-7.603, 0.394, 7.094], [-4.564, 0.391, 7.094], [-6.091, 4.601, 7.396], [-3.036, 4.608, 7.409], [-9.126, 4.624, 7.461], [-3.05, 2.721, 8.064], [-6.09, 2.718, 8.098], [-9.116, 2.737, 8.122], [-4.572, 4.774, 8.762], [-7.617, 4.762, 8.864], [-1.528, 4.774, 8.894], [-1.523, 2.879, 9.473], [-4.631, 2.888, 9.468], [-7.593, 2.877, 9.597], [-1.483, 0.981, 9.773], [-7.611, 0.966, 9.84], [-4.571, 0.963, 9.853], [-3.013, 0.014, 10.001], [-7.616, 6.104, 10.168], [-10.631, 6.07, 10.348], [-3.097, 3.128, 10.596], [-6.075, 3.23, 10.707], [-9.147, 3.129, 10.766], [-3.974, 5.324, 12.453], [-3.464, 2.371, 12.491], [-5.838, 3.413, 12.623], [-9.322, 2.294, 12.645], [-1.486, 5.931, 12.758], [-7.738, 5.834, 12.808], [-1.898, 3.634, 13.972], [-7.527, 1.413, 14.157], [-5.08, 1.565, 14.272], [-8.486, 3.953, 14.248], [-5.644, 5.379, 14.322], [-3.174, 5.764, 14.682], [-6.478, 3.302, 15.504], [-9.594, 1.968, 15.473], [-4.028, 3.719, 15.522], [-10.048, 5.527, 15.523], [-2.959, 1.422, 15.628], [-7.585, 5.942, 15.655], [-1.927, 3.505, 16.857], [-5.436, 5.449, 16.892], [-7.555, 1.401, 16.918], [-8.554, 3.842, 16.89], [-2.975, 5.864, 17.096], [-5.055, 1.744, 16.978], [-0.475, 1.864, 18.241], [-4.009, 3.827, 18.245], [-7.54, 5.881, 18.248], [-10.022, 5.382, 18.281], [-2.96, 1.328, 18.274], [-6.514, 3.341, 18.238], [-8.565, 3.821, 19.594], [-2.998, 5.865, 19.621], [-5.036, 1.775, 19.61], [-1.946, 3.438, 19.619], [-5.478, 5.461, 19.595], [-7.515, 1.386, 19.592], [-10.036, 5.444, 20.936], [-2.961, 1.352, 20.94], [-6.5, 3.394, 20.933], [-0.463, 1.872, 20.927], [-4.004, 3.903, 20.93], [-7.541, 5.952, 20.923], [-1.942, 3.426, 22.266], [-5.494, 5.457, 22.26], [-7.515, 1.379, 22.236], [-8.569, 3.823, 22.275], [-3.002, 5.861, 22.263], [-5.029, 1.775, 22.284], [-0.463, 1.813, 23.608], [-4.011, 3.839, 23.602], [-7.564, 5.901, 23.616], [-10.056, 5.384, 23.604], [-2.957, 1.286, 23.616], [-6.517, 3.326, 23.624], [-8.572, 3.852, 24.943], [-2.995, 5.842, 24.912], [-5.012, 1.775, 24.934], [-1.925, 3.429, 24.952], [-5.494, 5.461, 24.922], [-7.51, 1.4, 24.922]]}}], "notes_on_the_results": {"notes": ["the search could add or remove atoms at the chemical potentials given, as if from a reservoir, and the interface energy includes what that gained; had the two crystals been their only source, with pure elements left over, the same cells would give 1.70 J/m², or less if those elements reacted in turn", "the valence edge is the highest level on the k-mesh, without spin–orbit coupling, so the gap and the hole barrier may be a little over this method's converged values"]}, "run_times": ["structure search with the learned potential PET-MAD, 4 runs (198 to 247 atoms): 839 to 1,942 s each on 16 vCPUs (AMD EPYC, Intel Xeon).", "r²SCAN relaxation, 4 runs (198 to 247 atoms): 496 to 944 s each on 16 vCPUs (Intel Xeon).", "r²SCAN single point (247 atoms): 658 s on 60 vCPUs (Intel Xeon).", "r²SCAN single point, 3 runs (198 to 236 atoms): 301 to 412 s each on 16 vCPUs (Intel Xeon)."]}